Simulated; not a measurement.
{"property": "hyperfine couplings of a paramagnetic defect, as ESR and ENDOR would see them", "host": "zinc-blende InP", "formula": "InP", "defect": "Si on a site of In next to a vacancy of In", "symbol": "Si_In–v_In", "charge": -1, "spin_S": "1/2", "method": "Every coupling is calculated by DFT, and not measured, in the plane-wave PAW program VASP 6.6.1 (a patched build), with the tensors as in Szász, Hornos, Marsman and Gali (Phys. Rev. B 88, 075202). Each is under its method's name: the screened hybrid HSE06; DD-PBE0, an unscreened hybrid with a share of 1/ε∞ = 0.103 of exact exchange (with ε∞ from r²SCAN in our DFT code); the meta-GGA r²SCAN; or the GGA PBEsol. With less exact exchange a trapped carrier tends to spread further. The cell has 216 sites, on r²SCAN's lattice from our DFT code, with one mean-value k-point, a cutoff of 280 eV and the PAW files In, P_GW and Si_GW. The starting structure and the spin came from an earlier search over sites, shapes and spins, in r²SCAN and HSE06 in our DFT code. HSE06 relaxed it at that spin, aiming at forces under 0.05 eV/Å. Each method was then made self-consistent at that one structure and spin, from HSE06's orbitals. To show the one k-point's error, which is probably smaller in the hybrids, PBEsol was also run on a 2×2×2 Monkhorst–Pack mesh. It leaves out the frozen core's polarisation at In, P and Si. No quadrupole coupling is given for In, as the field gradient there depends too much on the PAW file or on spin–orbit coupling. The calculation is scalar-relativistic, with no spin–orbit coupling, and so has no g shift and no orbital term. It has no vibrations either. Nuclear spins, moments and abundances are from EasySpin's table, after Stone (IAEA INDC(NDS)-0658 and 0650).", "lab_check": "For nuclei other than transition-metal guests' own, the method passed its check against 73 measured couplings of 45 centres: HSE06's median error in a coupling's size was 7%, with 65 within 30%. DD-PBE0's was 7%, r²SCAN's 10% and PBEsol's 19%. HSE06's median error in 16 measured quadrupole couplings' sizes was 8%, and 58 of 71 centres had the point group of their source's model. Signs weren't checked, and many of the measured values were read from abstracts or from others' tables. Another 8 measured centres have no finished calculation.", "known_error": "In tests in HSE06 on a few centres, the largest coupling of the atom with the most spin changed by up to 7% in a cell twice as large (5 centres, in SiC, AlN, Si₃N₄ and HfO₂), by up to 3% with a higher cutoff and finer grids (9 centres), and by under 1% when relaxed further (10). In the first two of those tests, weaker couplings changed by up to 11% and 6%. All of those were at the Γ point. For five more centres in smaller cells of InGaZnO₄, In₂O₃ and ZnO, three of them at a mean-value point, the higher cutoff and finer grids changed none by over 4%. In narrower gaps the spin reaches further, and the errors are larger: for Se⁺ in Si, in PBEsol, 512 sites on a mesh changed the nearest Si's coupling by about 20%, and a weaker one by over a factor of two. Each PAW file was tested on a few small radicals or free ions, against all-electron X2C in PySCF in the same functional, with the coupling's operator by our own code. Each isotope below has VASP's error in a for the worst test with s-like spin, and for the worst with pure p or d spin, whose a comes from polarisation alone, where there was such a test. Those errors are percentages of the all-electron HSE06 value, and a positive one lies on the side away from zero. With p or d spin, much of r²SCAN's and PBEsol's difference from HSE06 in a is this error in the core's treatment, so b and the atoms' spins compare the functionals more fairly. The field gradients weren't tested in that way. Quadrupole couplings of B, Zn, Ga, Ge and In may be somewhat off. Searching 61 defects again, with three times the random moves, found a lower state at 7 of their 183 stable charges (4%).", "definitions": "Couplings are for H = S·A·I, with the state's whole spin S, and include the sign of the isotope's magnetic moment. The isotropic part a is the contact term. The axial part b is half of the dipolar principal value of largest size, so an axial tensor has a + 2b along its axis and a − b across it. At g = 2, 28.0 MHz splits a line by 1 mT. Vzz is the electric field gradient's principal value of largest size, and η is |Vxx − Vyy|/|Vzz|. In the methods other than HSE06, b and Vzz are from the principal values whose axes lie nearest to HSE06's. An atom's spin is the net spin, in electrons, of all the space that is nearer to it than to any other atom, so a vacancy's is shared among its neighbours. The parts by angular momentum are those within its PAW sphere, which misses much of a diffuse orbital and can take in some of a neighbour's. Places are in Å from the defect's middle. They and the axes are in the Cartesian frame of the primitive cell below. A small v is a vacancy.", "structure_in_HSE06": {"in_words": "One Si lies on a 4-fold site of In, with 4 P at 2.24 to 2.33 Å. A 4-fold site of In is empty, 4.17 Å from the Si.", "atoms_as_element_x_y_z_spin": ["Si -0.04 1.47 -1.48 0.00", "P 1.33 -2.76 0.22 0.02", "P -1.11 0.10 -0.07 0.01", "P -1.25 -2.75 2.80 0.03", "P -1.30 2.85 -2.84 0.00", "P 1.36 0.16 -2.79 0.00", "P 1.34 2.82 -0.17 0.00", "P 1.55 0.04 3.02 0.75"]}, "spin_on_all_atoms_by_element": {"HSE06": {"In": 0.04, "P": 0.96, "Si": 0.0}, "DD-PBE0": {"In": 0.05, "P": 0.95, "Si": 0.0}, "r²SCAN": {"In": 0.04, "P": 0.96, "Si": 0.0}, "PBEsol": {"In": 0.07, "P": 0.93, "Si": 0.0}, "PBEsol on the mesh": {"In": 0.07, "P": 0.93, "Si": 0.0}}, "isotopes": {"²⁹Si": {"I": "1/2", "γ/2π_MHz/T": -8.465, "natural_abundance_percent": 4.6832, "tests_on_radicals": {"with s-like spin": {"all_electron_a_in_HSE06_MHz": -416, "VASP's_error_percent": {"HSE06": 1, "r²SCAN": -5, "PBEsol": 2}}, "with pure p spin": {"all_electron_a_in_HSE06_MHz": -145, "VASP's_error_percent": {"HSE06": 3, "r²SCAN": -15, "PBEsol": 8}}, "VASP's_error_in_b_in_HSE06_percent": -1}}, "³¹P": {"I": "1/2", "γ/2π_MHz/T": 17.251, "natural_abundance_percent": 100.0, "tests_on_radicals": {"with s-like spin": {"all_electron_a_in_HSE06_MHz": 1159, "VASP's_error_percent": {"HSE06": 2, "r²SCAN": -4, "PBEsol": 3}}, "with pure p spin": {"all_electron_a_in_HSE06_MHz": 131, "VASP's_error_percent": {"HSE06": 14, "r²SCAN": -21, "PBEsol": 31}}, "VASP's_error_in_b_in_HSE06_percent": -1}}, "¹¹⁵In": {"I": "9/2", "γ/2π_MHz/T": 9.386, "Q_barn": 0.77, "natural_abundance_percent": 95.71, "tests_on_radicals": {"with s-like spin": {"all_electron_a_in_HSE06_MHz": 3007, "VASP's_error_percent": {"HSE06": -1, "r²SCAN": 1, "PBEsol": 4}}, "with pure p spin": {"all_electron_a_in_HSE06_MHz": -489, "VASP's_error_percent": {"HSE06": 8, "r²SCAN": 53, "PBEsol": 2}}, "VASP's_error_in_b_in_HSE06_percent": 2}}}, "about_the_shells": "No symmetry was imposed on the runs. The approximate point group has those of the crystal's operations that keep the nearby atoms within 0.07 Å (0.2 Å in a flexible network, if its bonds match), and the main spins and their couplings within 15%, in HSE06 or on a mesh if one was run. Spins and tensors are averaged over it, since the supercell and its k-point often have less symmetry than the defect. Where they split like nuclei by more than that, the group found is too low. A shell is the nuclei of one element that lie about as far from the defect's middle and whose principal values match within about 5% of the largest, by symmetry or by chance. Its values are their mean, and its place, neighbours and axis are those of one of them. Only the defect's own atoms, those with the most spin and the most strongly coupled are given, and none that lies nearly as close to the defect's image in the next cell. The values are for one frozen structure, whose spin can be gathered on fewer atoms than ESR finds. A real centre that hops or tunnels between like distortions shows their average, and one on another of the host's sites may differ.", "approximate_point_group": "C1", "shells": [{"nucleus": "²⁹Si", "count": 1, "role": "the defect's own", "place_Å": "-0.04 1.47 -1.48", "from_the_nearest_atom_with_the_most_spin_Å": 4.98, "neighbours": "4 P at 2.24 to 2.33 Å", "spin_on_each_atom": {"HSE06": 0.0, "DD-PBE0": 0.0, "r²SCAN": 0.0, "PBEsol": 0.0, "PBEsol on the mesh": 0.0}, "isotropic_a_MHz": {"HSE06": 0.66, "DD-PBE0": 0.64, "r²SCAN": 0.83, "PBEsol": 0.68, "PBEsol on the mesh": 0.64}, "axial_b_MHz": {"HSE06": -0.11, "DD-PBE0": -0.11, "r²SCAN": -0.11, "PBEsol": -0.1, "PBEsol on the mesh": -0.09}, "principal_values_in_HSE06_MHz": [0.82, 0.73, 0.44], "axis_of_b_in_HSE06": "0.27 -0.38 0.88"}, {"nucleus": "³¹P", "count": 1, "role": "the one with the most spin in HSE06", "place_Å": "1.55 0.04 3.02", "neighbours": "3 In at 2.55 to 2.56 Å", "spin_on_each_atom": {"HSE06": 0.746, "DD-PBE0": 0.676, "r²SCAN": 0.699, "PBEsol": 0.561, "PBEsol on the mesh": 0.575}, "spin_in_its_sphere_in_HSE06": {"s": 0.022, "p": 0.371, "d": -0.001}, "isotropic_a_MHz": {"HSE06": 322, "DD-PBE0": 262, "r²SCAN": 406, "PBEsol": 259, "PBEsol on the mesh": 263}, "axial_b_MHz": {"HSE06": 236, "DD-PBE0": 217, "r²SCAN": 221, "PBEsol": 179, "PBEsol on the mesh": 183}, "principal_values_in_HSE06_MHz": [795, 86.2, 85.7], "axis_of_b_in_HSE06": "0.58 0.60 0.55"}, {"nucleus": "¹¹⁵In", "count": 1, "place_Å": "2.91 1.42 1.37", "from_the_nearest_atom_with_the_most_spin_Å": 2.55, "neighbours": "4 P at 2.54 to 2.61 Å", "spin_on_each_atom": {"HSE06": 0.005, "DD-PBE0": 0.006, "r²SCAN": 0.002, "PBEsol": 0.008, "PBEsol on the mesh": 0.008}, "spin_in_its_sphere_in_HSE06": {"s": -0.004, "p": -0.004, "d": 0.009}, "isotropic_a_MHz": {"HSE06": -107, "DD-PBE0": -94.5, "r²SCAN": -93.6, "PBEsol": -72.5, "PBEsol on the mesh": -72.5}, "axial_b_MHz": {"HSE06": 3.17, "DD-PBE0": 3.18, "r²SCAN": 2.19, "PBEsol": 3.12, "PBEsol on the mesh": 2.95}, "principal_values_in_HSE06_MHz": [-113, -108, -101]}, {"nucleus": "¹¹⁵In", "count": 1, "place_Å": "-0.02 1.47 4.45", "from_the_nearest_atom_with_the_most_spin_Å": 2.55, "neighbours": "4 P at 2.54 to 2.57 Å", "spin_on_each_atom": {"HSE06": 0.005, "DD-PBE0": 0.006, "r²SCAN": 0.003, "PBEsol": 0.008, "PBEsol on the mesh": 0.008}, "spin_in_its_sphere_in_HSE06": {"s": -0.004, "p": -0.003, "d": 0.009}, "isotropic_a_MHz": {"HSE06": -96.1, "DD-PBE0": -85.0, "r²SCAN": -84.3, "PBEsol": -64.6, "PBEsol on the mesh": -64.9}, "axial_b_MHz": {"HSE06": 2.79, "DD-PBE0": 2.91, "r²SCAN": 1.69, "PBEsol": 2.96, "PBEsol on the mesh": 2.7}, "principal_values_in_HSE06_MHz": [-102, -96.1, -90.5]}, {"nucleus": "¹¹⁵In", "count": 1, "place_Å": "2.99 -1.54 4.44", "from_the_nearest_atom_with_the_most_spin_Å": 2.56, "neighbours": "4 P at 2.55 to 2.57 Å", "spin_on_each_atom": {"HSE06": 0.004, "DD-PBE0": 0.005, "r²SCAN": 0.002, "PBEsol": 0.006, "PBEsol on the mesh": 0.007}, "spin_in_its_sphere_in_HSE06": {"s": -0.004, "p": -0.005, "d": 0.009}, "isotropic_a_MHz": {"HSE06": -93.6, "DD-PBE0": -82.5, "r²SCAN": -80.7, "PBEsol": -64.0, "PBEsol on the mesh": -65.7}, "axial_b_MHz": {"HSE06": -2.19, "DD-PBE0": -1.75, "r²SCAN": -1.51, "PBEsol": -1.24, "PBEsol on the mesh": -1.41}, "principal_values_in_HSE06_MHz": [-98.0, -92.7, -90.1], "axis_of_b_in_HSE06": "0.51 0.70 0.50"}, {"nucleus": "³¹P", "count": 1, "place_Å": "-1.25 -2.75 2.80", "from_the_nearest_atom_with_the_most_spin_Å": 3.95, "neighbours": "3 In at 2.51 to 2.53 Å", "spin_on_each_atom": {"HSE06": 0.026, "DD-PBE0": 0.036, "r²SCAN": 0.035, "PBEsol": 0.048, "PBEsol on the mesh": 0.044}, "spin_in_its_sphere_in_HSE06": {"s": 0.003, "p": 0.013}, "isotropic_a_MHz": {"HSE06": 69.4, "DD-PBE0": 73.0, "r²SCAN": 83.4, "PBEsol": 77.7, "PBEsol on the mesh": 78.8}, "axial_b_MHz": {"HSE06": 8.13, "DD-PBE0": 11.2, "r²SCAN": 10.7, "PBEsol": 14.9, "PBEsol on the mesh": 13.2}, "principal_values_in_HSE06_MHz": [85.7, 61.6, 61.0], "axis_of_b_in_HSE06": "0.66 0.72 -0.22"}, {"nucleus": "³¹P", "count": 1, "place_Å": "4.39 2.92 2.89", "from_the_nearest_atom_with_the_most_spin_Å": 4.05, "neighbours": "4 In at 2.56 to 2.60 Å", "spin_on_each_atom": {"HSE06": 0.04, "DD-PBE0": 0.043, "r²SCAN": 0.043, "PBEsol": 0.046, "PBEsol on the mesh": 0.043}, "spin_in_its_sphere_in_HSE06": {"s": 0.002, "p": 0.023}, "isotropic_a_MHz": {"HSE06": 35.8, "DD-PBE0": 30.8, "r²SCAN": 41.4, "PBEsol": 32.4, "PBEsol on the mesh": 34.7}, "axial_b_MHz": {"HSE06": 15.0, "DD-PBE0": 16.2, "r²SCAN": 15.8, "PBEsol": 16.7, "PBEsol on the mesh": 15.6}, "principal_values_in_HSE06_MHz": [65.8, 21.2, 20.4], "axis_of_b_in_HSE06": "0.65 0.69 0.31"}, {"nucleus": "³¹P", "count": 1, "place_Å": "1.50 2.95 5.90", "from_the_nearest_atom_with_the_most_spin_Å": 4.09, "neighbours": "4 In at 2.56 to 2.57 Å", "spin_on_each_atom": {"HSE06": 0.04, "DD-PBE0": 0.044, "r²SCAN": 0.044, "PBEsol": 0.047, "PBEsol on the mesh": 0.045}, "spin_in_its_sphere_in_HSE06": {"s": 0.002, "p": 0.023}, "isotropic_a_MHz": {"HSE06": 31.7, "DD-PBE0": 27.1, "r²SCAN": 37.4, "PBEsol": 29.0, "PBEsol on the mesh": 31.0}, "axial_b_MHz": {"HSE06": 15.2, "DD-PBE0": 16.6, "r²SCAN": 16.2, "PBEsol": 17.3, "PBEsol on the mesh": 16.4}, "principal_values_in_HSE06_MHz": [62.2, 16.8, 16.2], "axis_of_b_in_HSE06": "0.33 0.68 0.65"}], "agreement_between_methods": {"about": "Each is against HSE06. The overlap is 1 − Σ|s − s′|/Σ(|s| + |s′|) over all atoms, and is 1 where their spins are the same. The counts and the mean are over the shells above that have a principal value of 5 MHz or more in HSE06, and the mean is of the changes' sizes, in the principal value whose axis lies nearest to that of HSE06's largest.", "DD-PBE0": {"overlap_of_the_atoms'_spins": 0.93, "shells_with_the_same_sign_of_a": "7 of 7", "same_strongest_shell": true, "mean_change_in_the_largest_principal_value_percent": 10}, "r²SCAN": {"overlap_of_the_atoms'_spins": 0.95, "shells_with_the_same_sign_of_a": "7 of 7", "same_strongest_shell": true, "mean_change_in_the_largest_principal_value_percent": 13}, "PBEsol": {"overlap_of_the_atoms'_spins": 0.82, "shells_with_the_same_sign_of_a": "7 of 7", "same_strongest_shell": true, "mean_change_in_the_largest_principal_value_percent": 21}}, "host_crystal": {"space_group": "F-43m", "primitive_cell_Å": ["2.9534 -2.9534 0.0000", "-2.9534 0.0000 -2.9533", "2.9534 2.9534 0.0000"], "supercell_matrix": [[-3, -6, -3], [-3, 0, 3], [-3, 0, -3]], "nearest_image_Å": 17.7}, "run_times": ["a rough start in PBEsol or PBEsol+U, an HSE06 relaxation, and the couplings in HSE06 and then in the three other methods, and in PBEsol on a mesh, in VASP (215 atoms): 10,822 s on 32 vCPUs (AMD EPYC)."]}